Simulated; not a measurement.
{"formula": "Sr2CoWO6", "space_group": "P-1", "property": "vacancy", "of": {"defect": "Sr vacancy", "charge": 0}, "method": {"name": "r²SCAN+U (U = 2.3 eV on Co and 3 eV on W) supercell, relaxed in a fixed cell", "program": "dft", "known_error": ""}, "notes": ["It is in an antiferromagnetic supercell of 80 atoms that repeats every 11.2 Å.", "In the compound the chemical potential of Sr is at most its element's, and wherever it is lower, the vacancy costs less by as much.", "Only the neutral defect was calculated, though in a crystal with a gap a charged one may cost less.", "The values leave out spin–orbit coupling.", "The remaining notes are on the crystal's structure and ground state.", "The crystal's structure is within 0.1 Å of space group C2/m.", "In our tests on oxides, the gap in r²SCAN with a U missed measured ones by 0.5 eV on average, and was about as often too wide as too narrow.", "r²SCAN+U can choose the wrong magnetic order, or give one to a crystal that really has none.", "With a U, an order of the d orbitals can distort a crystal far more than it really does."], "caution": "The crystal's structure or ground state is in some doubt; see the notes after the results.", "structure": {"cell": {"a": 5.595, "b": 5.601, "c": 5.607, "alpha": 119.5, "beta": 90.37, "gamma": 119.93}, "sites": [["Sr", "2i", 0.2517, 0.4986, 0.7463], ["Co", "1a", 0, 0, 0], ["W", "1f", 0.5, 0, 0.5], ["O", "2i", 0.2243, 0.9924, 0.7031], ["O", "2i", 0.2674, 0.9499, 0.2039], ["O", "2i", 0.2888, 0.5213, 0.2874]], "relaxed_in": "r²SCAN+U (U = 2.3 eV on Co and 3 eV on W)", "starting_structure": "a calculated one from the Materials Project"}, "values": {"formation_energy_with_its_atom_put_in_its_element_eV": 7.51, "element_as": "fcc Sr (space group Fm-3m, ferromagnetic in r²SCAN, unlike the real metal; the moments lower that metal by about 8 meV per Sr atom)", "change_of_net_moment_muB": 2.0}, "ground_state": {"method": "r²SCAN+U", "program": "dft", "energy_above_hull_meV_per_atom": 0, "magnetic_order": "antiferromagnetic"}, "notes_on_the_results": {"notes": ["Relaxing moves the nearest atoms: 11 O by 0.03 to 0.26 Å outwards.", "The crystal's gap in r²SCAN+U is 2.53 eV, and the vacancy leaves 4.0 empty states in it, about 1.2 eV above the valence band, and 2.0 empty states in it, about 2.0 eV above the valence band.", "If Sr's charge in the crystal is +2, as was assumed, its vacancy leaves two holes. A U can hold them on single atoms, so relaxations were started with them on chosen atoms, and with none chosen. In the lowest, they go partly to 1 Co at 6.5 Å and 1 Co at 6.6 Å from the empty site. The moment within those atoms' spheres is 3.0 μB, against 2.6 in the crystal. Of the four starts, one ended in that state. The start on 2 Co at 3.4 Å ended with them on 2 Co at 3.4 Å, 0.49 eV higher, and with a net moment of 0.0 μB in the cell against the lowest's 2.0. The start on 1 Co at 3.4 Å and 1 Co at 6.5 Å ended with them partly on 1 Co at 3.4 Å and 1 Co at 6.5 Å, 0.44 eV higher, and with a net moment of 0.0 μB in the cell against the lowest's 2.0. The start on 2 Co at 6.5 Å ended with them on 2 Co at 6.5 Å, 0.06 eV higher, and with a net moment of 0.0 μB in the cell against the lowest's 2.0. No start put a lone hole on a single anion. Other placements may be lower.", "The vacancy is set against the supercell relaxed without it, which lies 0.03 eV under the undistorted crystal. A learned potential (PET-OMat) gave DFT its first guess, and found no other low minimum by pushing the atoms around this vacancy. Two further starting structures for DFT had a new bond between two of the vacancy's anions. Those gave no clearly lower form.", "The remaining notes are on the crystal's structure and ground state.", "The crystal's relaxation began in space group I4/m with 10 atoms in the primitive cell, and didn't keep that symmetry."]}, "run_times": {"this_property": ["The learned potential PET-OMat, relaxations of a supercell with a vacancy (79 atoms, 1 defect position): 2.2 min on 16 vCPUs (Intel Xeon).", "r²SCAN+U relaxation in a fixed cell, 12 runs (8 k-points, spin-polarised): from 3.8 min (79 atoms, 11 steps) to 20 min (79 atoms, 23 steps) on 16 vCPUs, summing to 1.8 h.", "r²SCAN+U single point, 4 runs (spin-polarised): from 9 s (20 atoms, 32 k-points) to 4.0 min (80 atoms, 3×3×3 k-mesh) on 16 vCPUs (AMD EPYC), summing to 7.7 min.", "Together these used 31 vCPU-hours.", "Its runs, timed or not, include those on the perfect crystal, but not any shared ones behind its element's energy."]}}